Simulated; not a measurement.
{"material": "amorphous SiO₂/largely crystalline HfO₂ with an oxide layer of 50% Ge and 50% Nb", "family": "dipole layers between amorphous silica and largely crystalline hafnia", "design": {"dopant": "Nb", "codopant": "Ge", "share": 50}, "added_cations_1e14_per_cm2": {"Ge": 3.63, "Nb": 3.63}, "method": "Learned potentials made this structure. NEP89 quenched the two films, and PET-MAD relaxed them, and then, with every mass set to 25 u, melted the middle of the stack at 5000 K, held it at 3200 K for 4.5 ps, cooled it to 1400 K in 9 ps and then to 100 K, and relaxed it. r²SCAN at 500 eV (PAW, Γ point, dipole correction) then relaxed it for up to 12 steps, towards 0.12 eV/Å. Atoms tagged 0 stayed where the potentials put them, and those tagged 2 moved as one body. The undoped stacks' and crystalline oxides' values were calculated beforehand in the DFT code, with the same PAW files. A threshold shift is the vacuum step of a blank, which is the same stack with a layer of HfO₂, less this stack's.", "check_against_measurements": "This method missed its check: for six elements, differences between mean shifts were 0.32 V off, where 0.25 was allowed and predicting no change gives 0.44. That supports a large change's direction, and not its size. The other quantities are unchecked. No measured shift was compared for Ge. No measured shift was compared for Nb.", "limits": "There is no silicon channel, gate metal or fixed charge, and the layer was put at the interface by hand. The potentials have no explicit long-range electrostatics. PET-MAD's energies favour large dipoles more than r²SCAN's do, so it probably exaggerates differences between layers. The slab's free faces can set its gap. The melt's height is fixed by an assumed volume for each oxide, which the added thickness mostly repeats.", "note": "This is one small glass. Its step scatters from glass to glass by 0.6 to 1.2 V, depending on the layer, so only the mean of many is a prediction. A state's shares are as the DFT code divides it among the atoms, and another division would give other shares.", "zero_of_the_shifts": "The blank only adds HfO₂ to HfO₂, which should shift nothing, yet its vacuum step lies 0.26 ± 0.05 V from that of the stack with no layer, for an unknown cause. So the zero of these shifts is unsure by about that much, and those from the blank were mostly more negative than the measured ones. This layer's mean shift is negative from the blank and positive from the stack with no layer, so the calculation doesn't show which way it moves a threshold.", "threshold_shift_of_all_cells_V": {"mean": -0.135, "standard_error": 0.064, "cells": 125, "mean_from_the_stack_with_no_layer": 0.124}, "r2SCAN": {"vacuum_step_hafnia_less_silica_eV": -0.236, "slab_gap_eV": 2.34, "highest_filled_state_shares": {"Si": 0.0, "O": 0.95, "Hf": 0.04, "Ge": 0.0, "Nb": 0.01}, "lowest_empty_state_shares": {"Si": 0.01, "O": 0.33, "Hf": 0.0, "Ge": 0.02, "Nb": 0.64}, "threshold_shift_V": -1.168, "largest_force_left_eV_per_angstrom": 0.076, "dopants": {"Ge": {"effective_coordination_number": 3.83, "oxygen_bond_angstrom": 1.735, "share_of_its_oxygens_on_Si": 0.21, "share_of_its_oxygens_on_Hf": 0.43}, "Nb": {"effective_coordination_number": 4.49, "oxygen_bond_angstrom": 1.894, "share_of_its_oxygens_on_Si": 0.28, "share_of_its_oxygens_on_Hf": 0.5}}, "Si_O_Si_bridges": 43, "oxygens_on_one_Si": 10, "O_O_bonds": 0}, "structure_from_the_learned_potentials": {"cell_angstrom": [10.5, 10.5, 29.0], "elements": "Si O Si O O Si Si O Si O O O O Si O Si O O O O Si O Si O O Si Si Si O O O O Si O O Si O O O Si O O O Si O Si O O O O O O O Si Si O O O O O O O Si Si Si O Si O O Si O O O Hf O O O Hf Hf O Hf O O O O O O O O O O Hf O O O Hf O O O Hf O O O O O Hf O O O Hf O Hf O Hf Hf O Hf O O O O O Hf Hf O Hf Hf O O O Hf O Hf Hf O O Hf O O O Hf O Hf Hf O Ge O O O O O O O O O O Ge O O O O Nb O Nb Nb O O Ge Ge Nb", "tags": "00001100011011111111101000011110101011010100110101001100111000000000110012211121221212212221111111212211222122122122121112221111221221122122211111111111111111111111111111", "positions_angstrom": [[4.75, 7.036, 8.462], [2.42, 5.132, 5.716], [0.911, 1.338, 5.981], [9.968, 1.146, 5.212], [0.702, 8.967, 12.47], [7.259, 5.589, 9.125], [4.015, 5.354, 6.094], [6.361, 6.863, 8.672], [9.177, 10.267, 5.645], [10.38, 8.437, 9.724], [7.743, 1.481, 13.53], [8.077, 5.046, 7.815], [1.67, 4.235, 20.156], [3.511, 1.635, 10.096], [6.466, 4.313, 9.686], [10.139, 8.467, 11.328], [2.43, 4.586, 10.483], [9.818, 6.987, 11.858], [4.341, 0.731, 9.009], [2.326, 8.396, 9.337], [1.392, 4.625, 9.232], [4.184, 5.686, 7.703], [3.04, 7.733, 10.637], [8.884, 2.545, 7.927], [4.571, 6.675, 5.306], [6.017, 2.934, 6.069], [1.333, 4.062, 6.31], [10.198, 3.688, 12.88], [2.021, 6.945, 14.093], [7.668, 6.679, 13.207], [1.936, 4.532, 16.188], [9.097, 10.41, 7.285], [2.294, 5.213, 12.033], [2.568, 8.235, 5.325], [3.325, 4.933, 13.219], [8.727, 3.839, 6.954], [8.916, 9.572, 11.519], [9.905, 1.071, 9.769], [7.56, 3.459, 5.864], [8.264, 7.438, 14.546], [10.188, 4.301, 6.317], [8.839, 4.465, 12.383], [1.618, 2.688, 5.475], [0.97, 7.788, 8.678], [0.966, 6.159, 8.851], [0.383, 2.223, 10.418], [4.386, 8.223, 7.402], [10.468, 2.325, 11.978], [6.209, 0.022, 7.321], [1.912, 1.764, 10.041], [0.701, 8.116, 7.143], [10.209, 9.089, 5.125], [0.139, 3.703, 9.764], [5.967, 3.011, 10.431], [6.171, 10.5, 5.691], [0.667, 1.459, 7.581], [7.993, 6.122, 10.464], [6.658, 1.602, 9.804], [4.313, 7.019, 9.999], [5.818, 1.536, 5.23], [7.659, 10.104, 5.115], [1.819, 3.884, 7.832], [4.148, 8.184, 5.779], [5.887, 1.155, 8.431], [1.2, 8.951, 5.839], [4.926, 4.071, 5.677], [9.696, 1.158, 8.171], [5.078, 9.391, 5.19], [0.847, 4.742, 12.545], [8.538, 6.002, 11.978], [1.77, 10.483, 5.851], [5.759, 2.565, 7.64], [6.671, 9.325, 18.085], [4.371, 2.522, 23.46], [0.37, 9.525, 21.872], [6.856, 4.348, 20.254], [4.523, 1.048, 19.496], [5.676, 9.664, 19.69], [7.037, 7.771, 22.358], [0.082, 1.03, 16.43], [4.373, 6.02, 23.459], [3.228, 0.772, 23.882], [7.994, 4.529, 16.462], [5.67, 7.77, 23.83], [2.051, 2.487, 18.149], [0.373, 6.024, 21.872], [5.621, 9.524, 21.874], [10.141, 3.23, 17.688], [0.418, 4.271, 23.827], [8.147, 2.521, 22.069], [8.149, 6.022, 22.067], [2.782, 4.513, 18.26], [6.512, 7.72, 20.162], [8.107, 9.097, 14.282], [3.772, 9.188, 18.982], [5.528, 5.837, 19.737], [3.671, 6.306, 19.167], [1.679, 0.731, 20.214], [8.477, 4.272, 23.88], [10.426, 6.056, 19.786], [5.618, 2.523, 21.873], [3.229, 7.772, 23.881], [9.734, 0.87, 19.52], [1.388, 7.84, 20.206], [0.368, 2.52, 21.869], [9.622, 2.52, 23.457], [3.226, 4.272, 23.885], [3.687, 1.057, 11.634], [5.668, 4.271, 23.829], [9.625, 9.521, 23.46], [0.99, 9.369, 15.187], [9.622, 6.02, 23.457], [0.421, 0.773, 23.829], [6.139, 5.382, 16.066], [1.786, 4.272, 22.356], [2.899, 9.523, 22.07], [2.908, 0.592, 18.539], [5.621, 6.021, 21.872], [9.283, 8.891, 17.08], [1.232, 6.022, 18.302], [9.596, 4.104, 19.957], [8.479, 0.774, 23.884], [4.373, 9.522, 23.459], [7.036, 0.772, 22.359], [8.848, 5.939, 18.49], [0.015, 9.621, 19.844], [7.879, 7.775, 18.066], [6.852, 0.724, 20.31], [2.896, 2.523, 22.071], [2.9, 6.021, 22.07], [5.904, 2.519, 19.756], [5.669, 0.773, 23.831], [1.785, 0.771, 22.355], [2.497, 7.704, 18.39], [6.335, 6.229, 17.968], [8.148, 9.522, 22.076], [1.788, 7.772, 22.356], [3.884, 0.64, 16.776], [8.479, 7.769, 23.884], [0.42, 7.773, 23.828], [7.035, 4.272, 22.356], [1.255, 9.571, 18.047], [0.804, 2.844, 15.948], [0.396, 2.547, 19.649], [9.852, 7.21, 14.594], [0.778, 8.089, 14.049], [6.217, 3.029, 12.003], [2.153, 6.783, 11.532], [6.181, 3.819, 14.75], [7.174, 2.672, 18.258], [10.151, 3.3, 14.424], [9.323, 8.027, 19.66], [2.899, 7.217, 16.514], [4.494, 3.931, 19.284], [4.374, 2.986, 10.148], [4.936, 6.425, 14.832], [3.6, 1.034, 15.165], [6.16, 9.841, 12.313], [5.061, 1.305, 14.047], [3.412, 9.982, 14.241], [3.631, 8.853, 11.631], [7.847, 10.237, 12.89], [2.33, 2.095, 14.84], [3.203, 5.855, 15.187], [8.48, 4.018, 18.135], [4.292, 4.827, 16.722], [7.478, 7.117, 15.892], [0.11, 9.846, 16.604], [6.297, 2.572, 13.666], [4.304, 10.192, 12.657]]}, "structure_after_r2SCAN": {"cell_angstrom": [10.5, 10.5, 29.0], "elements": "Si O Si O O Si Si O Si O O O O Si O Si O O O O Si O Si O O Si Si Si O O O O Si O O Si O O O Si O O O Si O Si O O O O O O O Si Si O O O O O O O Si Si Si O Si O O Si O O O Hf O O O Hf Hf O Hf O O O O O O O O O O Hf O O O Hf O O O Hf O O O O O Hf O O O Hf O Hf O Hf Hf O Hf O O O O O Hf Hf O Hf Hf O O O Hf O Hf Hf O O Hf O O O Hf O Hf Hf O Ge O O O O O O O O O O Ge O O O O Nb O Nb Nb O O Ge Ge Nb", "tags": "00001100011011111111101000011110101011010100110101001100111000000000110012211121221212212221111111212211222122122122121112221111221221122122211111111111111111111111111111", "positions_angstrom": [[4.75, 7.036, 8.462], [2.42, 5.132, 5.716], [0.911, 1.338, 5.981], [9.968, 1.146, 5.212], [0.76, 8.997, 12.349], [7.258, 5.59, 9.121], [4.015, 5.354, 6.094], [6.361, 6.863, 8.672], [9.177, 10.267, 5.645], [10.359, 8.462, 9.656], [7.856, 1.546, 13.382], [8.077, 5.046, 7.815], [1.993, 4.389, 20.038], [3.529, 1.623, 10.089], [6.426, 4.322, 9.61], [10.164, 8.477, 11.264], [2.469, 4.596, 10.442], [9.884, 6.976, 11.745], [4.345, 0.724, 8.986], [2.318, 8.426, 9.32], [1.401, 4.633, 9.229], [4.184, 5.686, 7.703], [3.038, 7.774, 10.625], [8.884, 2.545, 7.927], [4.571, 6.675, 5.306], [6.017, 2.934, 6.069], [1.333, 4.062, 6.31], [10.28, 3.711, 12.878], [2.24, 7.111, 13.995], [7.794, 6.751, 13.187], [2.144, 4.692, 16.086], [9.097, 10.41, 7.285], [2.356, 5.245, 11.985], [2.568, 8.235, 5.325], [3.438, 5.018, 13.128], [8.727, 3.839, 6.954], [8.929, 9.56, 11.443], [9.915, 1.083, 9.767], [7.56, 3.459, 5.864], [8.453, 7.529, 14.488], [10.188, 4.301, 6.317], [8.919, 4.488, 12.384], [1.618, 2.688, 5.475], [0.97, 7.788, 8.678], [0.965, 6.16, 8.831], [0.409, 2.223, 10.417], [4.386, 8.223, 7.402], [10.527, 2.341, 11.978], [6.209, 0.022, 7.321], [1.931, 1.744, 10.04], [0.701, 8.116, 7.143], [10.209, 9.089, 5.125], [0.158, 3.7, 9.757], [5.967, 3.038, 10.404], [6.171, 10.5, 5.691], [0.667, 1.459, 7.581], [7.984, 6.083, 10.471], [6.652, 1.609, 9.804], [4.306, 7.047, 9.989], [5.818, 1.536, 5.23], [7.659, 10.104, 5.115], [1.819, 3.884, 7.832], [4.148, 8.184, 5.779], [5.887, 1.155, 8.431], [1.2, 8.951, 5.839], [4.926, 4.071, 5.677], [9.696, 1.158, 8.171], [5.078, 9.391, 5.19], [0.93, 4.756, 12.526], [8.605, 6.015, 11.959], [1.77, 10.483, 5.851], [5.759, 2.565, 7.64], [6.891, 9.514, 17.936], [4.689, 2.71, 23.329], [0.689, 9.713, 21.741], [7.18, 4.52, 20.088], [4.78, 1.236, 19.364], [5.934, 9.859, 19.558], [7.355, 7.96, 22.226], [0.282, 1.175, 16.372], [4.692, 6.208, 23.328], [3.546, 0.96, 23.751], [8.292, 4.727, 16.382], [5.988, 7.958, 23.698], [2.268, 2.656, 18.008], [0.691, 6.212, 21.74], [5.939, 9.712, 21.742], [10.336, 3.411, 17.636], [0.736, 4.459, 23.695], [8.465, 2.71, 21.937], [8.467, 6.21, 21.935], [3.039, 4.687, 18.17], [6.802, 7.9, 19.996], [8.322, 9.188, 14.221], [4.03, 9.374, 18.84], [5.777, 5.996, 19.633], [3.943, 6.494, 19.024], [1.957, 0.912, 20.087], [8.795, 4.46, 23.748], [10.679, 6.292, 19.678], [5.936, 2.711, 21.742], [3.547, 7.961, 23.75], [10.0, 1.071, 19.458], [1.672, 8.032, 20.076], [0.686, 2.709, 21.738], [9.941, 2.709, 23.325], [3.545, 4.46, 23.753], [3.77, 1.057, 11.61], [5.987, 4.459, 23.698], [9.944, 9.709, 23.329], [1.076, 9.539, 15.007], [9.94, 6.209, 23.326], [0.739, 0.961, 23.698], [6.368, 5.47, 15.973], [2.104, 4.46, 22.225], [3.217, 9.711, 21.938], [3.163, 0.769, 18.428], [5.94, 6.209, 21.741], [9.503, 9.0, 16.947], [1.482, 6.204, 18.198], [9.889, 4.336, 19.868], [8.798, 0.962, 23.753], [4.691, 9.71, 23.327], [7.354, 0.96, 22.227], [9.098, 6.158, 18.406], [0.297, 9.824, 19.738], [8.089, 7.946, 17.983], [7.126, 0.914, 20.164], [3.214, 2.711, 21.94], [3.218, 6.209, 21.938], [6.168, 2.691, 19.625], [5.987, 0.962, 23.7], [2.104, 0.959, 22.223], [2.758, 7.882, 18.267], [6.59, 6.319, 17.87], [8.466, 9.71, 21.945], [2.106, 7.96, 22.224], [4.133, 0.836, 16.67], [8.797, 7.957, 23.752], [0.738, 7.961, 23.697], [7.353, 4.46, 22.224], [1.498, 9.728, 17.903], [0.976, 2.998, 15.928], [0.651, 2.75, 19.547], [10.034, 7.249, 14.486], [0.931, 8.18, 13.956], [6.268, 3.158, 11.958], [2.129, 6.793, 11.455], [6.41, 3.824, 14.749], [7.346, 2.895, 18.066], [10.258, 3.35, 14.421], [9.589, 8.25, 19.553], [3.142, 7.352, 16.392], [4.76, 4.126, 19.205], [4.379, 2.98, 10.121], [5.163, 6.466, 14.703], [3.753, 1.19, 15.072], [6.226, 9.771, 12.352], [5.184, 1.381, 13.933], [3.525, 10.074, 14.246], [3.627, 8.875, 11.634], [7.925, 10.275, 12.824], [2.476, 2.24, 14.757], [3.404, 5.974, 15.098], [8.67, 4.244, 18.09], [4.52, 4.932, 16.62], [7.65, 7.249, 15.825], [0.31, 9.988, 16.498], [6.429, 2.636, 13.595], [4.378, 10.19, 12.647]]}, "run_times": ["melt and quench of 2 cells with the learned potential PET-MAD, 64 runs (170 atoms): 2,487 to 5,472 s each on 4 vCPUs (AMD EPYC, Intel Xeon).", "r²SCAN relaxation, 128 runs (170 atoms): 121 to 1,749 s each on 16 vCPUs (AMD EPYC, Intel Xeon).", "HSE06 single point, 4 runs (170 atoms): 461 to 986 s each on 16 vCPUs (AMD EPYC, Intel Xeon)."]}